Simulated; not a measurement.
{"formula": "K2AuTlO", "space_group": "P2_1/m", "property": "Bader charges", "method": {"name": "r²SCAN+rVV10, with Bader's analysis of the density", "program": "our DFT code", "known_error": "In our tests on over 100 crystals, our DFT code's and VASP's mean charges of an element differed by 0.01 e in the median, and by about 0.3 e at most, in perchlorates, where our DFT code's match a calculation with all the electrons."}, "notes": ["A Bader charge is not an oxidation state: in a salt it's usually smaller, and in an alloy it also counts how the atoms share the space.", "Our own script averages the atoms' charges, and gives any maximum of the density on a bond between two like atoms of a non-metal or metalloid to those atoms.", "The values leave out spin–orbit coupling.", "The remaining notes are on the crystal's structure and ground state.", "Without spin–orbit coupling, a narrow gap in r²SCAN+rVV10 of a compound of Sb, Te, Hg or Tl can be too wide as well as too narrow."], "structure": {"cell": {"a": 8.119, "b": 4.126, "c": 8.432, "beta": 102.51}, "sites": [["K", "2e", 0.1311, 0.25, 0.4208], ["K", "2e", 0.2145, 0.25, 0.8648], ["Au", "2e", 0.6785, 0.25, 0.813], ["Tl", "2e", 0.5439, 0.25, 0.3619], ["O", "2e", 0.8073, 0.25, 0.3486]], "relaxed_in": "r²SCAN+rVV10", "starting_structure": "a calculated one from the Alexandria database"}, "values": {"mean_charges_e": {"K": 0.79, "Au": -0.75, "Tl": 0.46, "O": -1.3}, "mean_basin_volumes_Å3": {"K": 22.3, "Au": 46.1, "Tl": 27.3, "O": 19.8}}, "ground_state": {"method": "r²SCAN+rVV10", "program": "our DFT code", "energy_above_hull_meV_per_atom": 112, "magnetic_order": "none"}, "run_times": {"this_property": ["Our DFT code, r²SCAN+rVV10 single point with Bader charges (10 atoms, 150 k-points): 11 s on 16 vCPUs (Intel Xeon)."]}}